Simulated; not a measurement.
{"material": "amorphous Mg₀.₆Nb₀.₄O₁.₆ on GaN", "family": "amorphous insulators on GaN and silicon carbide", "design": {"channel": "GaN", "host": "Mg", "guest": "Nb", "share": 0.4, "nitrogen": 0}, "what": "one periodic stack of amorphous Mg₀.₆Nb₀.₄O₁.₆ and GaN(0001), with two interfaces", "formula": "Ga120Mg27Nb18H18N120O81", "method": "Quenched from the melt with the learned potential PET-MAD, and partly relaxed in r²SCAN with the channel's inner planes held. The barriers use this stack's line-up, HSE06 edges for the channel, and dielectric-dependent PBE0 edges for the vibrating glass. The channel is two mirrored halves, whose backs are capped with hydrogen and face each other across a gap.", "check_against_measurements": {"summary": "Barriers for holes were compared with 18 photoemission values from three groups, mostly of simple oxides on GaN. A change of insulator within one group's values was 0.63 eV off, against 1.03 eV for predicting no change, but among the metal oxides alone it was hardly better than predicting no change. Barriers for electrons failed the same check (1.6 eV off, no better than no change), and oxynitrides, the interface's own dipole and the other properties are unchecked.", "properties": {"barrier for holes": {"bar": "missed, with an error in a change of 0.63 eV, where 0.5 was allowed and predicting no change gives 1.03", "least_change_taken_as_resolved": "0.65 eV"}}, "failed": {"barrier for electrons": "an error in a change of 1.63 eV, against a bar of 0.50 and 1.60 for predicting no change"}}, "known_limit": "Against 12 measured cases on GaN and SiC, ten of this method's conduction edges were within about 0.8 eV, as often high as low. MgO's was about 3 eV too low, and that of an oxide of Al and Ti 1.5 eV too high. So a change in the barrier for electrons between insulators was no better than predicting none.", "caveats": ["By our own rule, a cell is partly crystallised if its cations' strongest Bragg peak is over half a perfect crystal's. Glassy ones have 0.15 to 0.4 of it, and some lie between.", "The hybrid's gaps of these glasses can miss those of real films by about 2 eV either way. Silica's is 9.9 eV against a measured 8.9 (Afanas'ev and Stesmans, 2000), and MgO's barriers on GaN are 2.3 eV for holes and 0.1 for electrons, against a measured 1.2 and 2.8 (Supardan and colleagues, 2019)."], "why_null": "On GaN, this method put the conduction edge about 3 eV too low for MgO, and 1.5 eV too high for an oxide of Al and Ti, so it gives no barrier for electrons for insulators like those.", "against_photoemission": "This very pair wasn't compared. In the check's MgO on GaN, the insulator's conduction edge over the channel's valence edge is 2.91 eV below one group's measured value, and the barrier for holes is 1.12 eV above one group's measured value. This design may miss by another amount.", "quench_ps": 13.8, "partly_crystallised": false, "strongest_bragg_peak_of_the_cations": 0.205, "barriers_ev": {"electrons": null, "holes": 1.285}, "r2scan_gap_at_one_k_point_ev": 2.306, "largest_force_left_ev_angstrom": 0.083, "structure_from_learned_potential": {"lattice_angstrom": [[9.567, 5.524, 0.0], [-9.567, 5.524, 0.0], [0.0, 0.0, 46.528]], "sites_fractional": [["Ga", 0.0034, 0.5061, 0.6041], ["Ga", 0.1665, 0.8367, 0.6008], ["Ga", 0.9993, 0.0027, 0.6023], ["Ga", 0.1645, 0.3341, 0.5997], ["Ga", 0.3349, 0.6715, 0.6037], ["Ga", 0.3325, 0.1672, 0.6025], ["Ga", 0.5003, 0.5048, 0.6021], ["Ga", 0.6675, 0.8385, 0.6031], ["Ga", 0.5019, 0.004, 0.6044], ["Ga", 0.6684, 0.3368, 0.6027], ["Ga", 0.834, 0.67, 0.6022], ["Ga", 0.837, 0.1752, 0.6051], ["N", 0.1697, 0.6714, 0.5889], ["N", 0.3347, 0.0031, 0.589], ["N", 0.1664, 0.1666, 0.5882], ["N", 0.3338, 0.5037, 0.589], ["N", 0.5015, 0.8365, 0.5895], ["N", 0.4994, 0.3363, 0.59], ["N", 0.6673, 0.6708, 0.5891], ["N", 0.8334, 0.0049, 0.5899], ["N", 0.6686, 0.1707, 0.5899], ["N", 0.8346, 0.5039, 0.5895], ["N", 0.9989, 0.8365, 0.5884], ["N", 0.0004, 0.3388, 0.5886], ["Ga", 0.167, 0.6665, 0.5472], ["Ga", 0.3341, 0.0004, 0.5472], ["Ga", 0.1666, 0.166, 0.5467], ["Ga", 0.3337, 0.5012, 0.547], ["Ga", 0.5, 0.8338, 0.5476], ["Ga", 0.5, 0.3336, 0.5474], ["Ga", 0.667, 0.6677, 0.5471], ["Ga", 0.8332, 0.001, 0.5477], ["Ga", 0.6671, 0.1667, 0.5479], ["Ga", 0.834, 0.5005, 0.5474], ["Ga", 0.9997, 0.8338, 0.5468], ["Ga", 0.999, 0.3338, 0.5471], ["N", 0.0, 0.5, 0.5334], ["N", 0.1667, 0.8333, 0.5334], ["N", 0.0, 0.0, 0.5334], ["N", 0.1667, 0.3333, 0.5334], ["N", 0.3333, 0.6667, 0.5334], ["N", 0.3333, 0.1667, 0.5334], ["N", 0.5, 0.5, 0.5334], ["N", 0.6667, 0.8333, 0.5334], ["N", 0.5, 0.0, 0.5334], ["N", 0.6667, 0.3333, 0.5334], ["N", 0.8333, 0.6667, 0.5334], ["N", 0.8333, 0.1667, 0.5334], ["Ga", 0.0, 0.5, 0.4914], ["Ga", 0.1667, 0.8333, 0.4914], ["Ga", 0.0, 0.0, 0.4914], ["Ga", 0.1667, 0.3333, 0.4914], ["Ga", 0.3333, 0.6667, 0.4914], ["Ga", 0.3333, 0.1667, 0.4914], ["Ga", 0.5, 0.5, 0.4914], ["Ga", 0.6667, 0.8333, 0.4914], ["Ga", 0.5, 0.0, 0.4914], ["Ga", 0.6667, 0.3333, 0.4914], ["Ga", 0.8333, 0.6667, 0.4914], ["Ga", 0.8333, 0.1667, 0.4914], ["N", 0.1667, 0.6667, 0.4776], ["N", 0.3333, 1.0, 0.4776], ["N", 0.1667, 0.1667, 0.4776], ["N", 0.3333, 0.5, 0.4776], ["N", 0.5, 0.8333, 0.4776], ["N", 0.5, 0.3333, 0.4776], ["N", 0.6667, 0.6667, 0.4776], ["N", 0.8333, 1.0, 0.4776], ["N", 0.6667, 0.1667, 0.4776], ["N", 0.8333, 0.5, 0.4776], ["N", 0.0, 0.8333, 0.4776], ["N", 1.0, 0.3333, 0.4776], ["Ga", 0.1667, 0.6667, 0.4356], ["Ga", 0.3333, 1.0, 0.4356], ["Ga", 0.1667, 0.1667, 0.4356], ["Ga", 0.3333, 0.5, 0.4356], ["Ga", 0.5, 0.8333, 0.4356], ["Ga", 0.5, 0.3333, 0.4356], ["Ga", 0.6667, 0.6667, 0.4356], ["Ga", 0.8333, 1.0, 0.4356], ["Ga", 0.6667, 0.1667, 0.4356], ["Ga", 0.8333, 0.5, 0.4356], ["Ga", 0.0, 0.8333, 0.4356], ["Ga", 1.0, 0.3333, 0.4356], ["N", 0.0, 0.5, 0.4218], ["N", 0.1667, 0.8333, 0.4218], ["N", 0.0, 0.0, 0.4218], ["N", 0.1667, 0.3333, 0.4218], ["N", 0.3333, 0.6667, 0.4218], ["N", 0.3333, 0.1667, 0.4218], ["N", 0.5, 0.5, 0.4218], ["N", 0.6667, 0.8333, 0.4218], ["N", 0.5, 0.0, 0.4218], ["N", 0.6667, 0.3333, 0.4218], ["N", 0.8333, 0.6667, 0.4218], ["N", 0.8333, 0.1667, 0.4218], ["Ga", 0.0, 0.5, 0.3797], ["Ga", 0.1667, 0.8333, 0.3797], ["Ga", 0.0, 0.0, 0.3797], ["Ga", 0.1667, 0.3333, 0.3797], ["Ga", 0.3333, 0.6667, 0.3797], ["Ga", 0.3333, 0.1667, 0.3797], ["Ga", 0.5, 0.5, 0.3797], ["Ga", 0.6667, 0.8333, 0.3797], ["Ga", 0.5, 0.0, 0.3797], ["Ga", 0.6667, 0.3333, 0.3797], ["Ga", 0.8333, 0.6667, 0.3797], ["Ga", 0.8333, 0.1667, 0.3797], ["N", 0.1667, 0.6667, 0.366], ["N", 0.3333, 1.0, 0.366], ["N", 0.1667, 0.1667, 0.366], ["N", 0.3333, 0.5, 0.366], ["N", 0.5, 0.8333, 0.366], ["N", 0.5, 0.3333, 0.366], ["N", 0.6667, 0.6667, 0.366], ["N", 0.8333, 1.0, 0.366], ["N", 0.6667, 0.1667, 0.366], ["N", 0.8333, 0.5, 0.366], ["N", 0.0, 0.8333, 0.366], ["N", 1.0, 0.3333, 0.366], ["H", 0.3333, 1.0, 0.3441], ["H", 0.1667, 0.1667, 0.3441], ["H", 0.3333, 0.5, 0.3441], ["H", 0.5, 0.8333, 0.3441], ["H", 0.6667, 0.6667, 0.3441], ["H", 0.6667, 0.1667, 0.3441], ["H", 0.8333, 0.5, 0.3441], ["H", 0.0, 0.8333, 0.3441], ["H", 1.0, 0.3333, 0.3441], ["Ga", 0.0043, 0.5062, 0.0014], ["Ga", 0.1709, 0.8368, 0.9994], ["Ga", 0.0008, 0.0033, 0.0014], ["Ga", 0.17, 0.3354, 0.0078], ["Ga", 0.3362, 0.6694, 0.9976], ["Ga", 0.3402, 0.1674, 0.997], ["Ga", 0.5095, 0.5019, 0.9993], ["Ga", 0.6662, 0.8341, 0.0003], ["Ga", 0.5026, 0.9994, 0.9997], ["Ga", 0.6664, 0.332, 0.0012], ["Ga", 0.8374, 0.6699, 0.001], ["Ga", 0.8326, 0.1659, 0.9997], ["N", 0.171, 0.6701, 0.0134], ["N", 0.3362, 0.0016, 0.0135], ["N", 0.1715, 0.1681, 0.0134], ["N", 0.339, 0.5023, 0.0131], ["N", 0.4991, 0.8315, 0.0143], ["N", 0.5012, 0.3335, 0.014], ["N", 0.6705, 0.6692, 0.0143], ["N", 0.8345, 0.0025, 0.0139], ["N", 0.6685, 0.1664, 0.0143], ["N", 0.8349, 0.5016, 0.0142], ["N", 0.0044, 0.8377, 0.0143], ["N", 0.0017, 0.3353, 0.0141], ["Ga", 0.1683, 0.6681, 0.0554], ["Ga", 0.334, 0.0003, 0.0552], ["Ga", 0.1681, 0.165, 0.0563], ["Ga", 0.3367, 0.5031, 0.056], ["Ga", 0.4997, 0.8333, 0.0556], ["Ga", 0.4997, 0.333, 0.0555], ["Ga", 0.6672, 0.6672, 0.0558], ["Ga", 0.8329, 0.0, 0.0558], ["Ga", 0.6662, 0.166, 0.0559], ["Ga", 0.833, 0.5003, 0.056], ["Ga", 0.0009, 0.8334, 0.0559], ["Ga", 0.9983, 0.3333, 0.0567], ["N", 0.0, 0.5, 0.0696], ["N", 0.1667, 0.8333, 0.0696], ["N", 0.0, 0.0, 0.0696], ["N", 0.1667, 0.3333, 0.0696], ["N", 0.3333, 0.6667, 0.0696], ["N", 0.3333, 0.1667, 0.0696], ["N", 0.5, 0.5, 0.0696], ["N", 0.6667, 0.8333, 0.0696], ["N", 0.5, 0.0, 0.0696], ["N", 0.6667, 0.3333, 0.0696], ["N", 0.8333, 0.6667, 0.0696], ["N", 0.8333, 0.1667, 0.0696], ["Ga", 0.0, 0.5, 0.1116], ["Ga", 0.1667, 0.8333, 0.1116], ["Ga", 0.0, 0.0, 0.1116], ["Ga", 0.1667, 0.3333, 0.1116], ["Ga", 0.3333, 0.6667, 0.1116], ["Ga", 0.3333, 0.1667, 0.1116], ["Ga", 0.5, 0.5, 0.1116], ["Ga", 0.6667, 0.8333, 0.1116], ["Ga", 0.5, 0.0, 0.1116], ["Ga", 0.6667, 0.3333, 0.1116], ["Ga", 0.8333, 0.6667, 0.1116], ["Ga", 0.8333, 0.1667, 0.1116], ["N", 0.1667, 0.6667, 0.1254], ["N", 0.3333, 1.0, 0.1254], ["N", 0.1667, 0.1667, 0.1254], ["N", 0.3333, 0.5, 0.1254], ["N", 0.5, 0.8333, 0.1254], ["N", 0.5, 0.3333, 0.1254], ["N", 0.6667, 0.6667, 0.1254], ["N", 0.8333, 1.0, 0.1254], ["N", 0.6667, 0.1667, 0.1254], ["N", 0.8333, 0.5, 0.1254], ["N", 0.0, 0.8333, 0.1254], ["N", 1.0, 0.3333, 0.1254], ["Ga", 0.1667, 0.6667, 0.1675], ["Ga", 0.3333, 1.0, 0.1675], ["Ga", 0.1667, 0.1667, 0.1675], ["Ga", 0.3333, 0.5, 0.1675], ["Ga", 0.5, 0.8333, 0.1675], ["Ga", 0.5, 0.3333, 0.1675], ["Ga", 0.6667, 0.6667, 0.1675], ["Ga", 0.8333, 1.0, 0.1675], ["Ga", 0.6667, 0.1667, 0.1675], ["Ga", 0.8333, 0.5, 0.1675], ["Ga", 0.0, 0.8333, 0.1675], ["Ga", 1.0, 0.3333, 0.1675], ["N", 0.0, 0.5, 0.1812], ["N", 0.1667, 0.8333, 0.1812], ["N", 0.0, 0.0, 0.1812], ["N", 0.1667, 0.3333, 0.1812], ["N", 0.3333, 0.6667, 0.1812], ["N", 0.3333, 0.1667, 0.1812], ["N", 0.5, 0.5, 0.1812], ["N", 0.6667, 0.8333, 0.1812], ["N", 0.5, 0.0, 0.1812], ["N", 0.6667, 0.3333, 0.1812], ["N", 0.8333, 0.6667, 0.1812], ["N", 0.8333, 0.1667, 0.1812], ["Ga", 0.0, 0.5, 0.2233], ["Ga", 0.1667, 0.8333, 0.2233], ["Ga", 0.0, 0.0, 0.2233], ["Ga", 0.1667, 0.3333, 0.2233], ["Ga", 0.3333, 0.6667, 0.2233], ["Ga", 0.3333, 0.1667, 0.2233], ["Ga", 0.5, 0.5, 0.2233], ["Ga", 0.6667, 0.8333, 0.2233], ["Ga", 0.5, 0.0, 0.2233], ["Ga", 0.6667, 0.3333, 0.2233], ["Ga", 0.8333, 0.6667, 0.2233], ["Ga", 0.8333, 0.1667, 0.2233], ["N", 0.1667, 0.6667, 0.237], ["N", 0.3333, 1.0, 0.237], ["N", 0.1667, 0.1667, 0.237], ["N", 0.3333, 0.5, 0.237], ["N", 0.5, 0.8333, 0.237], ["N", 0.5, 0.3333, 0.237], ["N", 0.6667, 0.6667, 0.237], ["N", 0.8333, 1.0, 0.237], ["N", 0.6667, 0.1667, 0.237], ["N", 0.8333, 0.5, 0.237], ["N", 0.0, 0.8333, 0.237], ["N", 1.0, 0.3333, 0.237], ["H", 0.3333, 1.0, 0.259], ["H", 0.1667, 0.1667, 0.259], ["H", 0.3333, 0.5, 0.259], ["H", 0.5, 0.8333, 0.259], ["H", 0.6667, 0.6667, 0.259], ["H", 0.6667, 0.1667, 0.259], ["H", 0.8333, 0.5, 0.259], ["H", 0.0, 0.8333, 0.259], ["H", 1.0, 0.3333, 0.259], ["O", 0.2674, 0.5049, 0.9064], ["Mg", 0.8882, 0.113, 0.9241], ["Nb", 0.0014, 0.8247, 0.6667], ["O", 0.1821, 0.211, 0.7405], ["Mg", 0.7595, 0.7616, 0.7277], ["O", 0.5327, 0.2843, 0.8413], ["O", 0.9827, 0.1071, 0.8387], ["O", 0.2421, 0.1358, 0.8015], ["O", 0.1351, 0.8247, 0.6407], ["O", 0.5345, 0.7056, 0.6931], ["O", 0.3685, 0.9029, 0.8054], ["O", 0.5387, 0.6991, 0.9151], ["O", 0.5306, 0.5063, 0.9601], ["Mg", 0.355, 0.2847, 0.8344], ["Mg", 0.2264, 0.65, 0.9222], ["Nb", 0.0059, 0.7894, 0.7686], ["Mg", 0.1754, 0.6763, 0.6633], ["O", 0.8483, 0.5225, 0.8531], ["Nb", 0.5431, 0.874, 0.9319], ["Nb", 0.8231, 0.0943, 0.7313], ["O", 0.5303, 0.3806, 0.7576], ["Nb", 0.0036, 0.8649, 0.9416], ["O", 0.6645, 0.9852, 0.827], ["O", 0.3328, 0.6498, 0.9589], ["O", 0.8789, 0.9599, 0.736], ["O", 0.6559, 0.5324, 0.6912], ["O", 0.5019, 0.9825, 0.9608], ["Mg", 0.9947, 0.3449, 0.7841], ["O", 0.6026, 0.6811, 0.7548], ["O", 0.9789, 0.3005, 0.7378], ["Mg", 0.2536, 0.9792, 0.8215], ["Mg", 0.5138, 0.3268, 0.9369], ["Mg", 0.317, 0.2943, 0.7713], ["O", 0.2973, 0.3371, 0.6884], ["O", 0.3365, 0.6692, 0.6436], ["O", 0.995, 0.503, 0.9615], ["O", 0.6761, 0.3276, 0.9616], ["O", 0.3081, 0.4179, 0.8545], ["O", 0.8626, 0.19, 0.6436], ["Mg", 0.8045, 0.6711, 0.8451], ["Mg", 0.9254, 0.5623, 0.7226], ["Mg", 0.3122, 0.4973, 0.6618], ["O", 0.6176, 0.6185, 0.859], ["O", 0.3587, 0.1681, 0.9587], ["O", 0.3482, 0.7742, 0.7493], ["Mg", 0.0743, 0.0343, 0.722], ["Nb", 0.042, 0.1086, 0.8024], ["Mg", 0.2234, 0.8092, 0.7227], ["O", 0.3766, 0.8469, 0.9155], ["O", 0.0806, 0.6595, 0.7519], ["O", 0.0376, 0.1353, 0.8959], ["O", 0.0081, 0.3725, 0.858], ["Nb", 0.9265, 0.4583, 0.8807], ["O", 0.6692, 0.3546, 0.6424], ["O", 0.1486, 0.999, 0.6855], ["O", 0.6688, 0.052, 0.752], ["Nb", 0.182, 0.1842, 0.6645], ["Nb", 0.4601, 0.5586, 0.8805], ["O", 0.4743, 0.4364, 0.9056], ["O", 0.4432, 0.7311, 0.8627], ["Mg", 0.7332, 0.3903, 0.8231], ["O", 0.0272, 0.7089, 0.6924], ["O", 0.902, 0.1208, 0.7817], ["O", 0.3, 0.4903, 0.7412], ["O", 0.4827, 0.1712, 0.9074], ["Nb", 0.8464, 0.3572, 0.9423], ["O", 0.1169, 0.7863, 0.8004], ["Mg", 0.3679, 0.0257, 0.6684], ["Nb", 0.2465, 0.7208, 0.7841], ["Nb", 0.4779, 0.8555, 0.8341], ["Mg", 0.1335, 0.3443, 0.8841], ["O", 0.1605, 0.8463, 0.9598], ["O", 0.5099, 0.5398, 0.6425], ["O", 0.8338, 0.8166, 0.6874], ["O", 0.1403, 0.5368, 0.7964], ["O", 0.3127, 0.1507, 0.6429], ["O", 0.8312, 0.6975, 0.6422], ["Nb", 0.6508, 0.6767, 0.667], ["Nb", 0.6527, 0.3601, 0.6813], ["O", 0.7852, 0.4258, 0.9115], ["Nb", 0.5953, 0.5362, 0.7787], ["O", 0.4323, 0.4509, 0.8015], ["O", 0.8712, 0.83, 0.914], ["O", 0.4905, 0.9954, 0.6427], ["O", 0.0297, 0.1587, 0.6918], ["Mg", 0.7136, 0.0932, 0.7913], ["O", 0.7385, 0.0414, 0.6964], ["O", 0.9397, 0.314, 0.9121], ["O", 0.8146, 0.2823, 0.8069], ["O", 0.6589, 0.8336, 0.9614], ["O", 0.001, 0.0117, 0.961], ["O", 0.0673, 0.6105, 0.8971], ["O", 0.965, 0.908, 0.7903], ["O", 0.1502, 0.9508, 0.9107], ["Mg", 0.6898, 0.6933, 0.9391], ["O", 0.0189, 0.5206, 0.6425], ["O", 0.5035, 0.198, 0.6915], ["O", 0.6894, 0.0076, 0.912], ["O", 0.4307, 0.9822, 0.8561], ["O", 0.1471, 0.467, 0.6888], ["O", 0.0034, 0.0059, 0.643], ["O", 0.1532, 0.3078, 0.7959], ["Mg", 0.3439, 0.0011, 0.9358], ["O", 0.181, 0.3205, 0.6392], ["Nb", 0.1624, 0.3531, 0.7198], ["Mg", 0.8511, 0.1902, 0.8432], ["Mg", 0.4852, 0.8447, 0.6657], ["Nb", 0.0773, 0.0029, 0.8783], ["O", 0.9655, 0.852, 0.8562], ["Mg", 0.8452, 0.0273, 0.6638], ["Nb", 0.5366, 0.1654, 0.8705], ["O", 0.8447, 0.1908, 0.9605], ["O", 0.3228, 0.8395, 0.6873], ["O", 0.3979, 0.6998, 0.806], ["O", 0.8246, 0.3929, 0.6973], ["O", 0.1326, 0.9142, 0.7426], ["O", 0.8438, 0.661, 0.7465], ["Mg", 0.3912, 0.5301, 0.9385], ["Mg", 0.448, 0.6833, 0.734], ["O", 0.7406, 0.565, 0.8044], ["Mg", 0.2797, 0.4918, 0.8161], ["Mg", 0.9536, 0.3608, 0.6671], ["O", 0.2424, 0.0925, 0.8567], ["O", 0.8537, 0.7001, 0.9615], ["O", 0.724, 0.2266, 0.8674], ["O", 0.6703, 0.8421, 0.6443]]}, "structure_after_r2scan": {"lattice_angstrom": [[9.567, 5.524, 0.0], [-9.567, 5.524, 0.0], [0.0, 0.0, 46.528]], "sites_fractional": [["Ga", 0.0006, 0.5024, 0.6039], ["Ga", 0.1643, 0.8329, 0.6015], ["Ga", 0.9962, 0.9982, 0.6021], ["Ga", 0.1616, 0.3295, 0.5999], ["Ga", 0.3325, 0.6677, 0.6049], ["Ga", 0.3288, 0.1629, 0.6029], ["Ga", 0.4965, 0.5004, 0.6021], ["Ga", 0.6645, 0.8341, 0.6028], ["Ga", 0.4976, 0.9987, 0.6053], ["Ga", 0.6645, 0.332, 0.602], ["Ga", 0.8309, 0.6656, 0.6016], ["Ga", 0.8334, 0.1708, 0.6046], ["N", 0.1681, 0.6683, 0.5892], ["N", 0.332, 0.9996, 0.5893], ["N", 0.1636, 0.1627, 0.5882], ["N", 0.3303, 0.5002, 0.5893], ["N", 0.4982, 0.8323, 0.5898], ["N", 0.4955, 0.3323, 0.5899], ["N", 0.664, 0.6666, 0.589], ["N", 0.8308, 0.001, 0.5897], ["N", 0.6641, 0.1651, 0.5898], ["N", 0.8315, 0.4996, 0.5892], ["N", 0.997, 0.8326, 0.5885], ["N", 0.998, 0.3351, 0.5886], ["Ga", 0.1673, 0.6665, 0.5476], ["Ga", 0.3339, 0.0, 0.5475], ["Ga", 0.1664, 0.1657, 0.5467], ["Ga", 0.3331, 0.501, 0.5473], ["Ga", 0.4993, 0.8333, 0.5479], ["Ga", 0.4992, 0.333, 0.5474], ["Ga", 0.6665, 0.6672, 0.5471], ["Ga", 0.8329, 0.0006, 0.5476], ["Ga", 0.6662, 0.1656, 0.5479], ["Ga", 0.8337, 0.5, 0.5473], ["Ga", 0.9999, 0.8335, 0.5468], ["Ga", 0.9989, 0.3335, 0.5472], ["N", 0.0, 0.5, 0.5334], ["N", 0.1667, 0.8333, 0.5334], ["N", 0.0, 0.0, 0.5334], ["N", 0.1667, 0.3333, 0.5334], ["N", 0.3333, 0.6667, 0.5334], ["N", 0.3333, 0.1667, 0.5334], ["N", 0.5, 0.5, 0.5334], ["N", 0.6667, 0.8333, 0.5334], ["N", 0.5, 0.0, 0.5334], ["N", 0.6667, 0.3333, 0.5334], ["N", 0.8333, 0.6667, 0.5334], ["N", 0.8333, 0.1667, 0.5334], ["Ga", 0.0, 0.5, 0.4914], ["Ga", 0.1667, 0.8333, 0.4914], ["Ga", 0.0, 0.0, 0.4914], ["Ga", 0.1667, 0.3333, 0.4914], ["Ga", 0.3333, 0.6667, 0.4914], ["Ga", 0.3333, 0.1667, 0.4914], ["Ga", 0.5, 0.5, 0.4914], ["Ga", 0.6667, 0.8333, 0.4914], ["Ga", 0.5, 0.0, 0.4914], ["Ga", 0.6667, 0.3333, 0.4914], ["Ga", 0.8333, 0.6667, 0.4914], ["Ga", 0.8333, 0.1667, 0.4914], ["N", 0.1667, 0.6667, 0.4776], ["N", 0.3333, 1.0, 0.4776], ["N", 0.1667, 0.1667, 0.4776], ["N", 0.3333, 0.5, 0.4776], ["N", 0.5, 0.8333, 0.4776], ["N", 0.5, 0.3333, 0.4776], ["N", 0.6667, 0.6667, 0.4776], ["N", 0.8333, 1.0, 0.4776], ["N", 0.6667, 0.1667, 0.4776], ["N", 0.8333, 0.5, 0.4776], ["N", 0.0, 0.8333, 0.4776], ["N", 1.0, 0.3333, 0.4776], ["Ga", 0.1667, 0.6667, 0.4356], ["Ga", 0.3333, 1.0, 0.4356], ["Ga", 0.1667, 0.1667, 0.4356], ["Ga", 0.3333, 0.5, 0.4356], ["Ga", 0.5, 0.8333, 0.4356], ["Ga", 0.5, 0.3333, 0.4356], ["Ga", 0.6667, 0.6667, 0.4356], ["Ga", 0.8333, 1.0, 0.4356], ["Ga", 0.6667, 0.1667, 0.4356], ["Ga", 0.8333, 0.5, 0.4356], ["Ga", 0.0, 0.8333, 0.4356], ["Ga", 1.0, 0.3333, 0.4356], ["N", 0.0, 0.5, 0.4218], ["N", 0.1667, 0.8333, 0.4218], ["N", 0.0, 0.0, 0.4218], ["N", 0.1667, 0.3333, 0.4218], ["N", 0.3333, 0.6667, 0.4218], ["N", 0.3333, 0.1667, 0.4218], ["N", 0.5, 0.5, 0.4218], ["N", 0.6667, 0.8333, 0.4218], ["N", 0.5, 0.0, 0.4218], ["N", 0.6667, 0.3333, 0.4218], ["N", 0.8333, 0.6667, 0.4218], ["N", 0.8333, 0.1667, 0.4218], ["Ga", 0.0, 0.5, 0.3797], ["Ga", 0.1667, 0.8333, 0.3797], ["Ga", 0.0, 0.0, 0.3797], ["Ga", 0.1667, 0.3333, 0.3797], ["Ga", 0.3333, 0.6667, 0.3797], ["Ga", 0.3333, 0.1667, 0.3797], ["Ga", 0.5, 0.5, 0.3797], ["Ga", 0.6667, 0.8333, 0.3797], ["Ga", 0.5, 0.0, 0.3797], ["Ga", 0.6667, 0.3333, 0.3797], ["Ga", 0.8333, 0.6667, 0.3797], ["Ga", 0.8333, 0.1667, 0.3797], ["N", 0.1667, 0.6667, 0.366], ["N", 0.3333, 1.0, 0.366], ["N", 0.1667, 0.1667, 0.366], ["N", 0.3333, 0.5, 0.366], ["N", 0.5, 0.8333, 0.366], ["N", 0.5, 0.3333, 0.366], ["N", 0.6667, 0.6667, 0.366], ["N", 0.8333, 1.0, 0.366], ["N", 0.6667, 0.1667, 0.366], ["N", 0.8333, 0.5, 0.366], ["N", 0.0, 0.8333, 0.366], ["N", 1.0, 0.3333, 0.366], ["H", 0.3333, 1.0, 0.3441], ["H", 0.1667, 0.1667, 0.3441], ["H", 0.3333, 0.5, 0.3441], ["H", 0.5, 0.8333, 0.3441], ["H", 0.6667, 0.6667, 0.3441], ["H", 0.6667, 0.1667, 0.3441], ["H", 0.8333, 0.5, 0.3441], ["H", 0.0, 0.8333, 0.3441], ["H", 1.0, 0.3333, 0.3441], ["Ga", 0.004, 0.505, 0.0006], ["Ga", 0.1702, 0.8356, 0.0001], ["Ga", 0.0, 0.002, 0.0017], ["Ga", 0.1693, 0.3343, 0.0074], ["Ga", 0.3365, 0.6681, 0.9974], ["Ga", 0.3393, 0.1658, 0.9973], ["Ga", 0.5084, 0.5002, 0.9992], ["Ga", 0.6654, 0.8329, 0.9997], ["Ga", 0.5013, 0.9971, 0.9994], ["Ga", 0.6657, 0.3305, 0.0008], ["Ga", 0.8353, 0.668, 0.0007], ["Ga", 0.8317, 0.1654, 0.9991], ["N", 0.1706, 0.6684, 0.0132], ["N", 0.3359, 0.0002, 0.0137], ["N", 0.1708, 0.1671, 0.0135], ["N", 0.3385, 0.5011, 0.0132], ["N", 0.4993, 0.8304, 0.0142], ["N", 0.5013, 0.3324, 0.014], ["N", 0.6698, 0.6685, 0.0141], ["N", 0.8335, 0.0018, 0.0137], ["N", 0.6675, 0.1648, 0.014], ["N", 0.8348, 0.5006, 0.0138], ["N", 0.0026, 0.8355, 0.0143], ["N", 0.0009, 0.3345, 0.0137], ["Ga", 0.1681, 0.6676, 0.0553], ["Ga", 0.3342, 0.0002, 0.0552], ["Ga", 0.1681, 0.1651, 0.0562], ["Ga", 0.3366, 0.5029, 0.0559], ["Ga", 0.4998, 0.8332, 0.0554], ["Ga", 0.4998, 0.333, 0.0555], ["Ga", 0.6672, 0.6672, 0.0556], ["Ga", 0.8324, 0.9999, 0.0556], ["Ga", 0.6659, 0.1658, 0.0556], ["Ga", 0.8329, 0.5002, 0.0557], ["Ga", 0.0004, 0.833, 0.0559], ["Ga", 0.998, 0.3332, 0.0564], ["N", 0.0, 0.5, 0.0696], ["N", 0.1667, 0.8333, 0.0696], ["N", 0.0, 0.0, 0.0696], ["N", 0.1667, 0.3333, 0.0696], ["N", 0.3333, 0.6667, 0.0696], ["N", 0.3333, 0.1667, 0.0696], ["N", 0.5, 0.5, 0.0696], ["N", 0.6667, 0.8333, 0.0696], ["N", 0.5, 0.0, 0.0696], ["N", 0.6667, 0.3333, 0.0696], ["N", 0.8333, 0.6667, 0.0696], ["N", 0.8333, 0.1667, 0.0696], ["Ga", 0.0, 0.5, 0.1116], ["Ga", 0.1667, 0.8333, 0.1116], ["Ga", 0.0, 0.0, 0.1116], ["Ga", 0.1667, 0.3333, 0.1116], ["Ga", 0.3333, 0.6667, 0.1116], ["Ga", 0.3333, 0.1667, 0.1116], ["Ga", 0.5, 0.5, 0.1116], ["Ga", 0.6667, 0.8333, 0.1116], ["Ga", 0.5, 0.0, 0.1116], ["Ga", 0.6667, 0.3333, 0.1116], ["Ga", 0.8333, 0.6667, 0.1116], ["Ga", 0.8333, 0.1667, 0.1116], ["N", 0.1667, 0.6667, 0.1254], ["N", 0.3333, 1.0, 0.1254], ["N", 0.1667, 0.1667, 0.1254], ["N", 0.3333, 0.5, 0.1254], ["N", 0.5, 0.8333, 0.1254], ["N", 0.5, 0.3333, 0.1254], ["N", 0.6667, 0.6667, 0.1254], ["N", 0.8333, 1.0, 0.1254], ["N", 0.6667, 0.1667, 0.1254], ["N", 0.8333, 0.5, 0.1254], ["N", 0.0, 0.8333, 0.1254], ["N", 1.0, 0.3333, 0.1254], ["Ga", 0.1667, 0.6667, 0.1675], ["Ga", 0.3333, 1.0, 0.1675], ["Ga", 0.1667, 0.1667, 0.1675], ["Ga", 0.3333, 0.5, 0.1675], ["Ga", 0.5, 0.8333, 0.1675], ["Ga", 0.5, 0.3333, 0.1675], ["Ga", 0.6667, 0.6667, 0.1675], ["Ga", 0.8333, 1.0, 0.1675], ["Ga", 0.6667, 0.1667, 0.1675], ["Ga", 0.8333, 0.5, 0.1675], ["Ga", 0.0, 0.8333, 0.1675], ["Ga", 1.0, 0.3333, 0.1675], ["N", 0.0, 0.5, 0.1812], ["N", 0.1667, 0.8333, 0.1812], ["N", 0.0, 0.0, 0.1812], ["N", 0.1667, 0.3333, 0.1812], ["N", 0.3333, 0.6667, 0.1812], ["N", 0.3333, 0.1667, 0.1812], ["N", 0.5, 0.5, 0.1812], ["N", 0.6667, 0.8333, 0.1812], ["N", 0.5, 0.0, 0.1812], ["N", 0.6667, 0.3333, 0.1812], ["N", 0.8333, 0.6667, 0.1812], ["N", 0.8333, 0.1667, 0.1812], ["Ga", 0.0, 0.5, 0.2233], ["Ga", 0.1667, 0.8333, 0.2233], ["Ga", 0.0, 0.0, 0.2233], ["Ga", 0.1667, 0.3333, 0.2233], ["Ga", 0.3333, 0.6667, 0.2233], ["Ga", 0.3333, 0.1667, 0.2233], ["Ga", 0.5, 0.5, 0.2233], ["Ga", 0.6667, 0.8333, 0.2233], ["Ga", 0.5, 0.0, 0.2233], ["Ga", 0.6667, 0.3333, 0.2233], ["Ga", 0.8333, 0.6667, 0.2233], ["Ga", 0.8333, 0.1667, 0.2233], ["N", 0.1667, 0.6667, 0.237], ["N", 0.3333, 1.0, 0.237], ["N", 0.1667, 0.1667, 0.237], ["N", 0.3333, 0.5, 0.237], ["N", 0.5, 0.8333, 0.237], ["N", 0.5, 0.3333, 0.237], ["N", 0.6667, 0.6667, 0.237], ["N", 0.8333, 1.0, 0.237], ["N", 0.6667, 0.1667, 0.237], ["N", 0.8333, 0.5, 0.237], ["N", 0.0, 0.8333, 0.237], ["N", 1.0, 0.3333, 0.237], ["H", 0.3333, 1.0, 0.259], ["H", 0.1667, 0.1667, 0.259], ["H", 0.3333, 0.5, 0.259], ["H", 0.5, 0.8333, 0.259], ["H", 0.6667, 0.6667, 0.259], ["H", 0.6667, 0.1667, 0.259], ["H", 0.8333, 0.5, 0.259], ["H", 0.0, 0.8333, 0.259], ["H", 1.0, 0.3333, 0.259], ["O", 0.2536, 0.4875, 0.9082], ["Mg", 0.8707, 0.1079, 0.9227], ["Nb", 0.9918, 0.8125, 0.6668], ["O", 0.1487, 0.1872, 0.7402], ["Mg", 0.704, 0.7323, 0.7262], ["O", 0.5091, 0.2593, 0.8419], ["O", 0.9271, 0.0747, 0.8378], ["O", 0.1844, 0.0927, 0.8036], ["O", 0.1333, 0.8195, 0.6413], ["O", 0.5436, 0.6985, 0.6946], ["O", 0.2729, 0.8372, 0.8172], ["O", 0.5318, 0.6891, 0.9146], ["O", 0.5283, 0.5015, 0.9602], ["Mg", 0.3239, 0.2492, 0.8359], ["Mg", 0.2167, 0.6359, 0.9218], ["Nb", 0.9515, 0.757, 0.7665], ["Mg", 0.1684, 0.6651, 0.6643], ["O", 0.8384, 0.5118, 0.8508], ["Nb", 0.5307, 0.8595, 0.9316], ["Nb", 0.7841, 0.0691, 0.7295], ["O", 0.4854, 0.3473, 0.7584], ["Nb", 0.0036, 0.8588, 0.9427], ["O", 0.595, 0.9173, 0.8185], ["O", 0.335, 0.6469, 0.9588], ["O", 0.8348, 0.9318, 0.7344], ["O", 0.646, 0.5154, 0.6892], ["O", 0.4941, 0.9732, 0.9607], ["Mg", 0.9519, 0.3087, 0.7806], ["O", 0.5597, 0.6524, 0.7575], ["O", 0.9436, 0.2716, 0.7353], ["Mg", 0.1455, 0.9131, 0.8259], ["Mg", 0.5068, 0.319, 0.9367], ["Mg", 0.2717, 0.2524, 0.7733], ["O", 0.2762, 0.3206, 0.6898], ["O", 0.3313, 0.6604, 0.6449], ["O", 0.9954, 0.5019, 0.9606], ["O", 0.6743, 0.3256, 0.9612], ["O", 0.288, 0.3915, 0.856], ["O", 0.8529, 0.1815, 0.6432], ["Mg", 0.7917, 0.6589, 0.8417], ["Mg", 0.8906, 0.5449, 0.7202], ["Mg", 0.2995, 0.4829, 0.6624], ["O", 0.6051, 0.6009, 0.8584], ["O", 0.3547, 0.1629, 0.9591], ["O", 0.3006, 0.7589, 0.755], ["Mg", 0.0351, 0.0094, 0.721], ["Nb", 0.9909, 0.0731, 0.8021], ["Mg", 0.1923, 0.7926, 0.7241], ["O", 0.3648, 0.834, 0.9159], ["O", 0.0333, 0.632, 0.7517], ["O", 0.0188, 0.1212, 0.8955], ["O", 0.0103, 0.3734, 0.8568], ["Nb", 0.9206, 0.4556, 0.879], ["O", 0.6558, 0.3369, 0.6414], ["O", 0.1363, 0.9867, 0.6861], ["O", 0.6295, 0.0301, 0.7496], ["Nb", 0.1677, 0.1695, 0.6649], ["Nb", 0.446, 0.5399, 0.8793], ["O", 0.4631, 0.4245, 0.9064], ["O", 0.4063, 0.6911, 0.8633], ["Mg", 0.707, 0.3697, 0.8228], ["O", 0.0149, 0.6932, 0.692], ["O", 0.8607, 0.0919, 0.7787], ["O", 0.2574, 0.4733, 0.7423], ["O", 0.4787, 0.1616, 0.9084], ["Nb", 0.8436, 0.3578, 0.9415], ["O", 0.0374, 0.734, 0.8004], ["Mg", 0.3481, 0.0062, 0.6691], ["Nb", 0.1787, 0.6799, 0.7874], ["Nb", 0.4236, 0.8123, 0.8345], ["Mg", 0.1209, 0.3314, 0.8853], ["O", 0.1574, 0.8419, 0.9604], ["O", 0.4996, 0.5293, 0.6423], ["O", 0.829, 0.8032, 0.6875], ["O", 0.0775, 0.4944, 0.7964], ["O", 0.2997, 0.1395, 0.6429], ["O", 0.8255, 0.6873, 0.6415], ["Nb", 0.6459, 0.6666, 0.6659], ["Nb", 0.6337, 0.3395, 0.6801], ["O", 0.7858, 0.4298, 0.911], ["Nb", 0.5488, 0.5014, 0.7797], ["O", 0.3865, 0.4126, 0.8027], ["O", 0.8823, 0.8312, 0.9117], ["O", 0.4751, 0.9799, 0.6435], ["O", 0.007, 0.137, 0.6906], ["Mg", 0.6741, 0.0613, 0.79], ["O", 0.7032, 0.0143, 0.6938], ["O", 0.9302, 0.3091, 0.9107], ["O", 0.778, 0.2513, 0.8063], ["O", 0.6571, 0.8286, 0.9608], ["O", 0.0, 0.0047, 0.9615], ["O", 0.0638, 0.6069, 0.8952], ["O", 0.9112, 0.8737, 0.79], ["O", 0.148, 0.9458, 0.9121], ["Mg", 0.6837, 0.6864, 0.9384], ["O", 0.0115, 0.5143, 0.6423], ["O", 0.4832, 0.1806, 0.6911], ["O", 0.6742, 0.9965, 0.9116], ["O", 0.4425, 0.97, 0.8594], ["O", 0.1278, 0.4485, 0.6881], ["O", 0.994, 0.9955, 0.6426], ["O", 0.1067, 0.2739, 0.7961], ["Mg", 0.3416, 0.9964, 0.9358], ["O", 0.1727, 0.3088, 0.6393], ["Nb", 0.1343, 0.3325, 0.7196], ["Mg", 0.8484, 0.2006, 0.8419], ["Mg", 0.4855, 0.8444, 0.6693], ["Nb", 0.051, 0.9788, 0.8812], ["O", 0.9669, 0.8384, 0.8525], ["Mg", 0.8331, 0.0175, 0.6632], ["Nb", 0.5312, 0.1522, 0.8713], ["O", 0.842, 0.1905, 0.9598], ["O", 0.3103, 0.8241, 0.6902], ["O", 0.3344, 0.6558, 0.8063], ["O", 0.8046, 0.3719, 0.6963], ["O", 0.0878, 0.8883, 0.7427], ["O", 0.7965, 0.6334, 0.7433], ["Mg", 0.3869, 0.5205, 0.9382], ["Mg", 0.4041, 0.6688, 0.7428], ["O", 0.7027, 0.5344, 0.8032], ["Mg", 0.2253, 0.4513, 0.8183], ["Mg", 0.9386, 0.3522, 0.6665], ["O", 0.2127, 0.0722, 0.8597], ["O", 0.8479, 0.6945, 0.961], ["O", 0.7227, 0.2288, 0.867], ["O", 0.6669, 0.8323, 0.6437]]}, "definitions": "The barrier for holes is the channel's valence edge less the insulator's, and that for electrons is the insulator's conduction edge less the channel's. By our own rule, the glass's valence edge passes over one filled level for every 20 anions, which in oxides usually puts it 0.2 to 0.7 eV under the highest, and with nitrogen can put it further. Its conduction edge passes over up to as many empty levels that are spread over fewer than ten atoms.", "run_times": ["r²SCAN and HSE06 on the channel's crystal (4 atoms): 11 s on 16 vCPUs (Intel Xeon).", "melt, quench and vibrations of the glass with PET-MAD, 6 runs (117 atoms): 2,154 to 2,867 s each on 4 vCPUs (AMD EPYC).", "r²SCAN relaxation of the glass in the DFT code, 6 runs (117 atoms): 114 to 798 s each on 16 vCPUs (AMD EPYC, Intel Xeon).", "levels of the glass in the DFT code, once with HSE06 and twice with dielectric-dependent PBE0, 6 runs (117 atoms): 265 to 1,353 s each on 16 vCPUs (AMD EPYC, Intel Xeon).", "melt and quench of the insulator on the channel with PET-MAD, 10 runs (294 atoms): 858 to 2,534 s each on 16 vCPUs (AMD EPYC, Intel Xeon).", "r²SCAN relaxation of the stack in the DFT code, 10 runs (384 atoms): 367 to 1,174 s each on 16 vCPUs (AMD EPYC, Intel Xeon)."]}